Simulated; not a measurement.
{"material": "amorphous Ge₃₅As₃₀Se₃₅", "family": "selector and phase-change alloys", "design": {"base": "Ge", "second": "Se", "second_percent": 35, "third": "As", "third_percent": 30, "fourth": null, "fourth_percent": 0}, "nominal_atomic_percent": {"As": 30.0, "Ge": 35.0, "Se": 35.0}, "method": "One cell of this glass, which learned potentials quenched from the melt and DFT then relaxed. One cell's values scatter about the glass's. The melts were cooled under a load, which was chosen to bring six trial glasses near their measured densities. So fast a quench leaves more disorder than a real glass has, and the composition may really crystallise or unmix. VASP then calculated the cells in r²SCAN+rVV10 at one k-point, without spin. A cell counts as relaxed if no force is over 0.15 eV/Å. A learned potential proposes how the ions follow a strain or a field, and directions in which it slides are pinned. That can leave one cell's modulus a fifth too high. The moduli are Voigt's averages, an upper bound. Neighbours are counted within 0.4 Å of the sum of their covalent radii but not across four-membered rings, and their means are over the atoms. The mean bond length averages each kind of bond's median. The formation energy is from the elements' crystals and molecules, whose runs had their own cutoff and k-meshes, with no correction. The electrons' responses are plain r²SCAN's. The spectrum is of independent electrons on a finer mesh, with the empty bands raised by HSE06's shift. Tauc's line is fitted where α is 100,000 to 400,000 per cm. The index is at 1550 nm, from that spectrum alone. The index leaves out the defects' absorption, below the Tauc gap or under 0.25 eV in r²SCAN. A nearly gapless cell's index can be a fifth from the others'.", "check_against_measurements": {"summary": "Against measurements on chalcogenide films and glasses, this method's mean error, and its root-mean-square error in a change, were: density 3% low and 4% (32 cases, and 1 with no value); Young's modulus 14% low and 20% (32 cases); index 7% high and 11% (18 cases); dielectric constant κ 4% high and 24% (8 cases, and 2 with no value); Tauc gap 22% low and 29% (27 cases). Over amorphous materials of all sorts, they were 1% high and 2% for 50 bond lengths, and 1% high and 13% for 53 coordination numbers. Between like materials the Tauc gap did no better than predicting no change. There were too few cases to judge dielectric constant κ. No formation energy or thermal conductivity was compared.", "properties": {"density": {"bar": "met", "least_change_taken_as_resolved": "10%"}, "Young's modulus": {"bar": "missed, with an error in a change of 20%, against a bar of 13% and 44% for predicting no change", "least_change_taken_as_resolved": "22%"}, "refractive index": {"bar": "missed, with an error in a change of 11%, against a bar of 3.5% and 22% for predicting no change", "least_change_taken_as_resolved": "13%"}, "mean bond length": {"bar": "missed, with an error in a change of 2.7% among films, against a bar of 2% and 22% for predicting no change", "least_change_taken_as_resolved": "4%"}, "mean coordination number": {"bar": "missed, with an error in a change of 13% (15% among films), against a bar of 10% and 69% for predicting no change", "least_change_taken_as_resolved": "17%"}}, "failed": {"Tauc gap, between like materials": "an error in a change of 29%, against a bar of 9% and 24% for predicting no change"}}, "atoms_in_the_cell": {"As": 30, "Ge": 35, "Se": 35}, "density_g_per_cm3": 4.765, "youngs_modulus_gpa": 34.444, "mean_coordination": 3.02, "mean_bond_length_angstrom": 2.47, "formation_energy_ev_per_atom": -0.043, "static_dielectric_constant": 15.47, "refractive_index": 3.589, "tauc_gap_ev": 0.799, "bulk_modulus_gpa": 24.541, "shear_modulus_gpa": 13.603, "electronic_dielectric_constant": 11.264, "hse06_gap_between_levels_at_gamma_ev": 1.004, "failures": [], "structure_from_the_learned_potential": {"cubic_cell_side_angstrom": 13.723, "positions_angstrom": {"As": [[9.962, 3.676, 5.293], [8.458, 13.551, 9.349], [3.512, 9.068, 9.92], [13.49, 9.701, 8.92], [9.334, 2.066, 7.051], [9.878, 9.456, 4.596], [1.035, 8.042, 12.302], [13.336, 9.275, 2.96], [12.093, 6.015, 4.528], [5.575, 12.86, 11.192], [11.564, 0.951, 7.103], [10.425, 2.032, 3.422], [3.479, 7.503, 11.894], [11.883, 8.135, 9.919], [5.54, 12.644, 1.872], [6.354, 7.071, 2.52], [1.363, 10.01, 10.836], [4.181, 12.936, 3.956], [13.054, 2.523, 6.011], [12.971, 7.509, 6.307], [11.079, 6.969, 7.804], [9.934, 1.405, 10.563], [6.78, 1.059, 1.898], [13.06, 0.013, 10.359], [9.637, 3.404, 9.11], [0.065, 6.625, 10.43], [10.296, 7.356, 3.339], [9.97, 12.131, 8.011], [7.194, 12.14, 12.987], [12.804, 1.517, 3.797]], "Ge": [[5.846, 12.495, 5.75], [8.044, 6.512, 0.789], [13.655, 6.825, 2.786], [1.69, 12.869, 10.571], [8.136, 6.469, 4.102], [4.571, 5.528, 8.911], [12.235, 9.547, 5.158], [8.215, 10.353, 7.854], [2.856, 0.29, 7.662], [2.429, 6.506, 2.504], [5.215, 4.546, 1.183], [1.527, 3.358, 9.154], [8.638, 11.832, 11.087], [5.221, 2.152, 0.201], [12.598, 3.97, 1.007], [7.858, 5.711, 8.53], [3.438, 12.83, 12.422], [6.683, 9.234, 1.242], [1.811, 10.01, 3.652], [6.397, 1.882, 5.733], [5.323, 10.404, 11.022], [10.813, 12.761, 5.59], [8.433, 0.326, 0.273], [10.877, 0.422, 0.928], [12.02, 11.628, 9.523], [4.848, 9.277, 13.147], [12.123, 4.93, 11.198], [1.743, 5.316, 5.94], [4.242, 7.912, 5.433], [13.165, 11.552, 1.883], [11.951, 13.075, 12.535], [8.294, 2.06, 12.291], [1.794, 1.503, 5.652], [9.398, 8.49, 6.786], [8.687, 4.518, 13.104]], "Se": [[2.351, 9.545, 5.858], [3.088, 1.002, 0.075], [2.869, 3.367, 6.954], [7.83, 4.104, 4.129], [10.895, 12.019, 2.151], [7.455, 7.149, 6.319], [11.992, 3.847, 9.056], [5.329, 0.291, 7.554], [0.461, 3.079, 2.509], [2.855, 1.338, 9.845], [6.106, 7.123, 9.697], [6.143, 4.014, 8.003], [10.42, 3.918, 1.943], [8.66, 8.698, 0.016], [6.064, 10.368, 6.779], [3.393, 8.735, 2.382], [7.68, 9.781, 10.184], [12.708, 3.034, 12.553], [7.79, 13.545, 5.01], [12.82, 6.302, 0.641], [1.381, 12.314, 3.115], [2.375, 11.83, 8.485], [6.05, 2.207, 11.616], [10.824, 10.977, 11.644], [3.135, 10.853, 0.006], [12.941, 11.571, 6.11], [4.363, 1.564, 4.162], [7.124, 11.065, 2.744], [3.133, 4.66, 10.548], [2.913, 5.312, 0.547], [6.363, 5.575, 12.86], [0.077, 11.806, 13.37], [3.051, 6.83, 7.509], [9.965, 5.929, 11.582], [3.625, 5.496, 4.285]]}}, "structure_relaxed_by_dft": {"cubic_cell_side_angstrom": 13.808, "positions_angstrom": {"As": [[10.05, 3.735, 5.463], [8.711, 13.498, 9.311], [3.573, 9.12, 9.964], [13.699, 9.848, 9.003], [9.513, 2.013, 7.16], [9.983, 9.627, 4.682], [1.103, 8.044, 12.334], [13.399, 9.274, 2.966], [12.09, 6.124, 4.659], [5.764, 12.878, 11.286], [11.815, 1.082, 7.312], [10.442, 2.1, 3.592], [3.563, 7.502, 11.885], [12.023, 8.319, 9.994], [5.622, 12.653, 1.809], [6.416, 6.997, 2.558], [1.471, 10.077, 10.948], [4.136, 12.927, 3.797], [13.179, 2.638, 5.999], [13.01, 7.626, 6.403], [11.087, 7.252, 7.912], [10.069, 1.348, 10.606], [6.881, 1.011, 1.917], [13.3, 0.081, 10.567], [9.643, 3.379, 9.223], [0.052, 6.671, 10.461], [10.345, 7.513, 3.464], [10.356, 12.032, 8.173], [7.402, 12.141, 13.054], [12.872, 1.573, 3.794]], "Ge": [[5.594, 12.259, 5.739], [8.013, 6.484, 0.728], [13.713, 6.794, 2.87], [1.867, 13.11, 10.678], [8.204, 6.572, 4.215], [4.677, 5.602, 8.865], [12.357, 9.686, 5.193], [7.955, 10.816, 7.84], [2.808, 0.348, 7.672], [2.413, 6.422, 2.538], [5.157, 4.434, 1.277], [1.544, 3.433, 9.145], [8.793, 11.813, 11.099], [5.293, 2.112, 0.212], [12.458, 4.091, 1.036], [7.933, 5.7, 8.378], [3.617, 12.858, 12.492], [6.631, 9.163, 1.281], [1.798, 10.018, 3.571], [6.467, 1.556, 5.593], [5.466, 10.412, 11.049], [10.979, 12.962, 5.869], [8.544, 0.318, 0.269], [10.978, 0.426, 0.949], [12.305, 11.808, 9.664], [4.911, 9.291, 13.182], [12.061, 5.085, 11.246], [1.847, 5.453, 5.926], [4.396, 8.345, 5.54], [13.182, 11.56, 1.896], [12.097, 13.192, 12.672], [8.421, 2.02, 12.34], [1.717, 1.597, 5.672], [9.37, 8.899, 6.967], [8.747, 4.521, 13.136]], "Se": [[2.263, 9.671, 5.815], [3.184, 0.933, 0.052], [2.875, 3.41, 6.968], [7.869, 4.207, 4.447], [10.898, 12.066, 2.11], [7.508, 7.411, 6.354], [11.969, 4.001, 9.104], [5.276, 0.153, 7.442], [0.315, 3.203, 2.47], [2.98, 1.437, 9.855], [6.307, 7.019, 9.785], [6.125, 4.086, 7.821], [10.301, 3.946, 2.057], [8.631, 8.674, 13.807], [5.467, 10.254, 7.053], [3.296, 8.686, 2.26], [7.759, 9.784, 10.191], [12.445, 3.16, 12.653], [7.7, 13.179, 5.179], [12.767, 6.418, 0.712], [1.381, 12.326, 3.054], [2.283, 11.995, 8.574], [6.164, 2.177, 11.698], [11.002, 11.083, 11.738], [3.205, 10.892, 13.777], [13.131, 11.729, 6.048], [4.44, 1.441, 4.033], [7.03, 10.983, 2.826], [3.17, 4.788, 10.486], [2.891, 5.248, 0.534], [6.37, 5.387, 12.974], [0.112, 11.888, 13.499], [3.233, 7.005, 7.485], [9.875, 6.047, 11.575], [3.608, 5.288, 4.212]]}}, "run_times": ["melt and quench on a learned NEP in LAMMPS, and an anneal on PET-MAD-S 1.6, 6 runs (100 atoms): 912 to 1,420 s each on 4 vCPUs (AMD EPYC).", "r²SCAN+rVV10 relaxation in VASP, 6 runs (100 atoms): 367 to 1,261 s each on 16 vCPUs (AMD EPYC, Intel Xeon).", "r²SCAN response to a field in VASP, with no result: 5,042 s on 16 vCPUs (AMD EPYC).", "r²SCAN+rVV10 elastic constants in VASP, 6 runs (100 atoms): 660 to 935 s each on 16 vCPUs (AMD EPYC, Intel Xeon).", "HSE06 levels in VASP, 4 runs (100 atoms): 119 to 223 s each on 16 vCPUs (AMD EPYC, Intel Xeon).", "r²SCAN optical spectrum in VASP, 4 runs (100 atoms): 542 to 663 s each on 16 vCPUs (AMD EPYC, Intel Xeon).", "r²SCAN response to a field in VASP, 3 runs (100 atoms): 1,212 to 2,879 s each on 16 vCPUs (AMD EPYC, Intel Xeon).", "r²SCAN+rVV10 force constants in VASP, 3 runs (100 atoms): 396 to 554 s each on 16 vCPUs (AMD EPYC, Intel Xeon)."]}